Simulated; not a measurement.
{"formula": "WO3", "space_group": "Pbcn", "property": "point defect", "of": {"defect": "Mo on W's site"}, "method": {"name": "r²SCAN supercell at one k-point, searched from several starting structures in PBEsol, relaxed in VASP, given its energies by single points in our DFT code, corrected for its size, and set against HSE06's band edges", "program": "VASP 6.6.1 for the supercells' structures, with our DFT code for their energies, our DFT code for the band edges and the permittivity, and pydefect 0.10.1 for the correction", "known_error": "This sort of defect wasn't checked systematically, but donors' levels deeper than 0.1 eV were 0.4 eV from measured ones on average, and anion vacancies' 0.6 eV; formation energies were 0.5 eV off for Schottky and Frenkel pairs, nearly all in halides, and a like calculation of neutral oxygen vacancies was 0.8 eV off. All those tests but the oxygen vacancies' had VASP's energies for the supercells, and not our DFT code's. The cells weren't relaxed again in our DFT code, which would usually change the energies only slightly."}, "notes": ["Charges from +4 to −2 were calculated, in a supercell of 64 atoms whose images lie 10.5 Å apart. There, at one mean-value k-point, away from Γ, VASP relaxed 20 defect structures with PBEsol, and then, with r²SCAN, the best at each charge that the defect held. A relaxation stops, often at its first step in the second functional, once it is predicted to gain under 4 meV more in the first or 8 meV in the second, and that gain is counted. One that runs out of steps may have up to 50 meV left. The size correction (after Kumagai and Oba) uses a static permittivity of 11 to over 200 by axis.", "Where Mo has a partly filled d or f shell, its levels are less sure, since r²SCAN misplaces such a shell.", "The remaining notes are on the crystal's structure and ground state.", "A measured crystal that otherwise matches it is reported with a distortion to a lower symmetry, which the calculated one lacks.", "The gap in r²SCAN is typically 20 to 30% too narrow, by our tests."], "caution": "Some of these results are doubtful; see the notes after them.", "structure": {"cell": {"a": 7.338, "b": 7.769, "c": 7.58}, "sites": [["W", "8d", 0.2482, 0.2181, 0.0279], ["O", "8d", 0.0004, 0.2206, 0.9655], ["O", "8d", 0.2144, 0.2424, 0.2594], ["O", "8d", 0.2181, 0.4948, 0.0122]], "relaxed_in": "r²SCAN", "starting_structure": "a calculated one from the Materials Project"}, "values": {"host_band_gap_eV": 2.88, "stable_charges": null, "transition_levels": [{"charges": "+3/+2", "above_valence_band_eV": null, "below_conduction_band_eV": null}, {"charges": "+2/0", "above_valence_band_eV": null, "below_conduction_band_eV": null}], "formation_energy_with_fermi_level_at_valence_band_top_eV": {"+3": null, "+2": null, "0": 0.08, "-1": 3.22, "-2": 6.37}, "formation_energy_with_fermi_level_in_mid_gap_eV": 0.08, "growth_for_these_energies": {"favours_the_defect": "most", "chemical_potentials_from_elements_at_0_K_eV": {"Mo": -4.98, "W": -5.95}, "in_equilibrium_with": ["solid MoO₃ from the Materials Project"]}, "unpaired_electrons": {"+3": null, "+2": 0, "0": 0}}, "ground_state": {"method": "r²SCAN", "program": "our DFT code", "energy_above_hull_meV_per_atom": 0, "magnetic_order": "none"}, "notes_on_the_results": {"notes": ["Aligned by the mean electrostatic potential, HSE06's valence-band top lies 0.68 eV below r²SCAN's, and its conduction-band bottom 0.30 eV above r²SCAN's, whose gap is 1.90 eV with the supercell's settings. These values leave out spin–orbit coupling, which narrows the ground state's gap by 0.07 eV. Unless it is said below, a deep level stays put while those edges move, so its depth changes by that edge's shift.", "The formation energies and levels are from single points in our DFT code with r²SCAN, at the same k-point, on the structures that VASP relaxed: the perfect cell's and the defect's at charges of +4, +3, +2, +1, 0, −1 and −2, and also as the trapped hole distorts it. The elements' energies are our DFT code's too, as the chemical potentials are. The structures, the spins and the orbitals that decide which states count are VASP's. So are r²SCAN's own gap and band edges above.", "No negative state was found to be stable in the gap (though the crossing (0/−1) lies only 0.27 eV inside the conduction band).", "At a charge of 0, it has 5 O at 1.73 to 2.11 Å, where W had 5 O at 1.76 to 2.08 Å. At a charge of +3, with one unpaired electron and 89% of the atoms' spin on two O, it has 5 O at 1.76 to 2.11 Å, where W had 5 O at 1.76 to 2.08 Å (of which 1 O is now 2.20 Å away), and lies 0.6 Å off the site, and one O atom has moved 1.4 Å off its site.", "These further numbers aren't settled. A state at a charge of +4 isn't counted, since this method can't put a further, loosely held hole on the same footing as the trapped first one. The distortion that traps the hole costs 0.54 eV, so that its light would peak at 1.99 eV.", "The closed shell at a charge of +2 came out unstable beside a stable open one, from whose structure it wasn't started. So a lower form or spin of it may have been missed, and its energy and levels aren't settled.", "These numbers aren't settled, and are only for information. With the Fermi level at the valence-band top, the formation energy came out at −1.16 eV at a charge of +2.", "With the Fermi level at the valence-band top, the formation energy is −0.27 eV at a charge of +1. By these runs that charge is never stable.", "O₂ is taken as no richer than at 1000 K and 1 bar, and all else is at 0 K. With the Fermi level near enough to the valence-band top its energy may be below zero, and if so it would form until it had pushed the Fermi level back.", "At a charge of −1 and −2, where it isn't stable, the last carriers may be the band's own, which only so small a cell holds near the defect. Its structure at a charge of +2 isn't described here, and may differ by bonds that are broken or made. An electron that might trap itself beside it wasn't sought. Only the nearest neighbours are listed, so longer bonds may be left out. In such a compound of W, HSE06's gap may be too wide as well as too narrow, and the levels' depths err with it. The edges' error also passes into the formation energies of charged states, and of those with a shallow or localised carrier.", "At one or more charges, the potentials at the distant atoms, on which the correction for the supercell's size is aligned, disagree among themselves. So that correction is unusually uncertain there, and the values that it's likeliest to spoil aren't given.", "With two or more holes, this defect may have a lower structure than the search found, since the atoms around it can then bond or move in more ways than were tried. So the values that this is likeliest to change aren't given, and the others are for the structures that were found."]}, "run_times": {"this_property": ["Our DFT code, HSE06 single point (32 atoms, 3×3×3 k-mesh): 70 s on 16 vCPUs (AMD EPYC).", "Our DFT code, r²SCAN single point with band energies (32 atoms, 54 k-points, bands at 4 k-points): 9 s on 16 vCPUs (AMD EPYC).", "Our DFT code, r²SCAN single point with band energies (32 atoms, 54 k-points, bands at 12 k-points): 1.7 min on 4 vCPUs (Intel Xeon).", "Our DFT code, r²SCAN DFPT Γ-point phonons, permittivity and Born charges with their ground state (32 atoms, 36 k-points, further k-points of its own for the field's response): 3.5 min on 16 vCPUs (AMD EPYC).", "Our DFT code, r²SCAN DFPT Γ-point phonons with their ground state (32 atoms, 128 k-points): 3.9 min on 16 vCPUs (AMD EPYC).", "pydefect, finite-size charge corrections, 32 runs: 2 to 11 s each on 4 vCPUs, summing to 2.2 min.", "Our DFT code, r²SCAN single point, 9 runs (64 atoms, 1 k-point): from 19 s (charged cell) to 92 s on 4 vCPUs (Intel Xeon), summing to 7.7 min.", "Its runs, timed or not, include those on the perfect crystal, and any on an element, but not those behind its hull of competing phases."]}}